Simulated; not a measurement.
{"formula": "Sr5MgZn4", "space_group": "P4/mmm", "property": "plasma frequency and Fermi velocity", "method": {"name": "r²SCAN", "program": "The DFT code and BoltzTraP2 26.3.1", "known_error": "In our tests on 28 metals, its plasma frequencies missed the measured ones by 13% in the median and were mostly too high, most of all in the magnets Fe and FeSn, at 1.7 and 2.6 times the measured."}, "notes": ["BoltzTraP2 interpolated the bands from 200 irreducible k-points. The sums over the Fermi surface are at 300 K, without spin–orbit coupling. The plasma frequency is Drude's, unscreened. All electrons are taken to have one mean free path λ, which isn't calculated. Correlations that make electrons heavier are left out."], "structure": {"cell": {"a": 3.905, "c": 20.126}, "sites": [["Sr", "1a", 0, 0, 0], ["Sr", "2g", 0, 0, 0.1924], ["Sr", "2g", 0, 0, 0.3826], ["Mg", "1d", 0.5, 0.5, 0.5], ["Zn", "2h", 0.5, 0.5, 0.0956], ["Zn", "2h", 0.5, 0.5, 0.2899]], "relaxed_in": "r²SCAN", "starting_structure": "a calculated one from the Alexandria database"}, "values": {"plasma_frequency_eV": 4.33, "rms_fermi_velocity_1e5_m_per_s": 5.56, "resistivity_times_mean_free_path_1e-16_ohm_m2": 16.6, "lowest_plasma_frequency_eV": 4.22, "highest_plasma_frequency_eV": 4.38, "resistivity_times_mean_free_path_along_best_axis_1e-16_ohm_m2": 15.3, "resistivity_times_mean_free_path_along_worst_axis_1e-16_ohm_m2": 19.9}, "ground_state": {"method": "r²SCAN", "program": "dft", "energy_above_hull_meV_per_atom": 39, "magnetic_order": "none"}, "notes_on_the_results": {"notes": ["The plasma frequency is 4.38 eV in the ab plane and 4.22 along c, with a root mean square of 4.33. On their own k-mesh, these sums have 0.71 states per eV and atom at the Fermi level.", "The resistivity times λ is 15.3 × 10⁻¹⁶ Ω m² in the ab plane and 19.9 along c, with a harmonic mean of 16.6."]}, "run_times": {"this_property": ["r²SCAN single point with band energies (10 atoms, 144 k-points, bands at 44 k-points): 18 s on 4 vCPUs (AMD EPYC).", "r²SCAN single point with band energies, 4 runs (10 atoms, 144 k-points): from 10 s (bands at 84 k-points) to 17 s (bands at 320 k-points) on 16 vCPUs (AMD EPYC), summing to 52 s.", "BoltzTraP2, band interpolation and Boltzmann transport, 3 runs (10 atoms, 11 bands): from 8 s (44 irreducible k-points) to 10 s (84 irreducible k-points) on 4 vCPUs (Intel Xeon), summing to 26 s.", "Together these used 17 vCPU-minutes."]}}